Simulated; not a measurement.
{"formula": "CuIn3P2Te2", "space_group": "P-4m2", "property": "surface energy and band edges", "of": {"face": "(1 0 0)", "terminations": ["In2PTe, with CuInPTe at 2.13 Å beneath it as cut", "CuInPTe, with In2PTe at 2.13 Å beneath it as cut"]}, "method": {"name": "r²SCAN+rVV10 on a slab", "program": "dft"}, "notes": ["The cut breaks 3.9 In–P (2.57 Å), 1.9 Cu–Te (2.55 Å) and 1.9 In–Te (2.79 Å) bonds per nm², for the two new faces together.", "The slab's two sides differ, so its energy and stress are their means, and any pair of numbers is in the order of the terminations.", "The slab is bare and stoichiometric. A learned potential (PET-OMat) chose its cut.", "The values leave out spin–orbit coupling.", "The remaining notes are on the crystal's structure and ground state.", "The ground state's two gaps alone don't show whether spin–orbit coupling has inverted the bands.", "r²SCAN+rVV10 puts Cu's and Ag's filled d levels too high, so such a compound's gap is typically 0.6 to 1.1 eV too narrow, and can close.", "With spin–orbit coupling a gap in r²SCAN+rVV10 is usually too narrow, unless the bands are inverted, so it needn't be nearer the real one than the gap without."], "caution": "Some of these results are doubtful; see the notes after them.", "structure": {"cell": {"a": 4.262, "c": 12.137}, "sites": [["Cu", "1a", 0, 0, 0], ["In", "1d", 0, 0, 0.5], ["In", "2f", 0.5, 0.5, 0.2639], ["P", "2g", 0, 0.5, 0.3817], ["Te", "2g", 0, 0.5, 0.8845]], "relaxed_in": "r²SCAN+rVV10", "starting_structure": "a calculated one, made by putting other elements into a structure from the Materials Project or the Crystallography Open Database and relaxing it with the learned potential PET-OMat", "slab": {"atoms": 40, "thickness_A": 21.3, "surface_cell": {"a": 4.26, "b": 12.14, "gamma": 90.0}}}, "values": {"mean_surface_energy_J_per_m2": null, "ionisation_energy_eV": null, "electron_affinity_eV": null}, "ground_state": {"method": "r²SCAN+rVV10", "program": "dft", "energy_above_hull_meV_per_atom": 12, "magnetic_order": "none"}, "notes_on_the_results": {"notes": ["As cut, the slab has an electric field inside, from a polar cut or from charge that passes between its sides, and it wasn't relaxed. Another termination of this face needn't have one. Such a field tilts a slab's levels, and makes its energy depend on its thickness. So its figures are unreliable, and none is given as a value."], "on_the_method": {"known_error": "None applies, since it gives no value."}}, "run_times": {"this_property": ["The learned potential PET-OMat, first guess at the structure, which DFT may not use (8 atoms): 9 s on 4 vCPUs (AMD EPYC).", "The learned potential PET-OMat, screening and relaxations of candidate slabs, 3 runs (at most 128 atoms): from 33 s (1 face) to 5.0 min (14 faces) on 16 vCPUs (AMD EPYC), summing to 6.1 min.", "r²SCAN+rVV10 relaxation in a fixed cell (16 atoms, 16 k-points, cell with vacuum, 6 steps): 86 s on 4 vCPUs (Intel Xeon Platinum 8375C).", "r²SCAN+rVV10 single point, 2 runs (16 atoms): 15 s (25 k-points, cell with vacuum) and 35 s (75 k-points) on 4 vCPUs (Intel Xeon).", "r²SCAN+rVV10 relaxation in a fixed cell, 3 runs (cell with vacuum): from 27 s (32 atoms, 16 k-points, 4 steps) to 1.7 min (64 atoms, 8 k-points, 6 steps) on 16 vCPUs (AMD EPYC), summing to 2.9 min.", "r²SCAN+rVV10 single point, 7 runs: from 14 s (40 atoms, 3 k-points, cell with vacuum) to 97 s (40 atoms, 65 k-points, cell with vacuum) on 16 vCPUs (AMD EPYC), summing to 4.5 min.", "r²SCAN+rVV10 single point, 3 runs: from 16 s (8 atoms, 168 k-points) to 28 s (8 atoms, 160 k-points) on 4 vCPUs (AMD EPYC), summing to 61 s.", "r²SCAN+rVV10 single point with band energies, 2 runs (cell with vacuum): 27 s (32 atoms, 25 k-points, bands at 10 k-points) and 2.2 min (64 atoms, 10 k-points, bands at 14 k-points) on 16 vCPUs (AMD EPYC).", "r²SCAN+rVV10 single point with band energies (8 atoms, 147 k-points, bands at 1 k-point): 11 s on 4 vCPUs (AMD EPYC).", "HSE06 single point with band energies (8 atoms, 147 k-points, bands at 3 k-points): 29 s on 16 vCPUs (AMD EPYC).", "HSE06 single point (8 atoms, 147 k-points): 72 s on 16 vCPUs (AMD EPYC).", "HSE06 single point, 2 runs (cell with vacuum): 26 s (16 atoms, 9 k-points) and 1.9 min (40 atoms, 3 k-points) on 16 vCPUs (AMD EPYC).", "Together these used 5.6 vCPU-hours.", "These runs were for 3 cuts of its faces together."]}}